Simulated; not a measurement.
{"material": "Ge/Zn₀.₁₂₅Mg₀.₈₇₅S on Ge(110)", "family": "junctions between semiconductors of different families", "design": {"substrate": "Ge", "face": "110", "first": "Ge", "second": "Zn0.125Mg0.875S"}, "junction": "Ge/Zn₀.₁₂₅Mg₀.₈₇₅S on Ge(110)", "substrate": "Ge", "face": "110", "method": "VASP. Each layer is strained to the substrate's lattice and relaxed in r²SCAN+rVV10. Its band edges are HSE06's, plus the shift that spin–orbit coupling gives the valence edge in r²SCAN. A superlattice of the two, relaxed in r²SCAN, lines them up. An alloy's conduction edge is the centre of its lowest unfolded valley. Its valence edge comes from the centre of its cell's three top levels, split again by the standard three-band formula, with its parents' calculated splitting under this strain and the cell's own strength of spin–orbit coupling.", "check_against_measurements": {"summary": "Against 14 measured junctions between families, the barrier for holes missed by 0.38 eV on average and by up to 0.75. Ten have germanium or its tin alloy as one side, six of them from one laboratory, and all ten steps came out too large in size. Only two join a III–V to a II–VI, and both came out about 0.2 eV too small. The other two, with silicon and copper chloride, came out 0.6 eV too small, and silicon-rich layers were left out of these rules after that was seen. Ten were measured on (001), where the offset depends on the interface's make-up, and all were calculated on (110). Barriers for electrons missed by 0.34 on average, their changes were no better than predicting none, and the gaps weren't scored.", "properties": {"barrier for holes": {"bar": "missed, with values 0.38 eV off on average against a bar of 0.34, though its error in a change is 0.17 where predicting no change has 0.49", "least_change_taken_as_resolved": "0.65 eV"}}, "failed": {"barrier for electrons": "an error in a change of 0.34 eV, against a bar of 0.17 and 0.33 for predicting no change"}}, "limits": "The atoms are at rest and the interfaces abrupt. Each layer is taken as coherent and uniform, whether or not it could be grown so. This method's gaps are mostly too small, by up to about 0.3 eV in cubic III–V compounds, 0.5 in cubic II–VI ones and 0.9 in ZnO, so it can close a narrow gap that is really open. Real interfaces between families mix and dope each other, which is left out. Against the centre of the top levels in cells of 256 atoms, in r²SCAN without spin–orbit coupling, an alloy's valence edge was mostly within 0.04 eV, but up to 0.12 too low in alloys of very unlike anions, whose highest, partly localised level lay up to 0.18 above it. The small cell also mixes the valleys, so the conduction edge can lie 0.3 eV above the cell's lowest level, and is then uncertain by about 0.1.", "definition": "A barrier is the step in energy that a carrier meets in passing from the first layer into the second, as the mean of the superlattice's two interfaces. For electrons it is the second layer's conduction edge less the first's, and for holes the first layer's valence edge less the second's.", "barriers_eV": {"HSE06": {"electrons": 0.434, "holes": 2.99}, "HSE06 with spin–orbit coupling": {"electrons": 0.434, "holes": 3.076}}, "alignment_as_calculated": "of type I, with both carriers in the first layer, though its smaller barrier is near enough to zero for the method's error to change the type", "first_layer": {"material": "Ge", "cell": "four atoms", "unstrained_a_by_Vegards_law_A": 5.65, "mean_strain_in_plane_percent": 0.0, "strain_along_growth_axis_percent": -0.0, "mean_tensile_stress_in_plane_GPa": -0.1, "mean_bond_lengths_A": {"Ge–Ge": 2.447}, "band_gap_eV": {"HSE06": 0.812, "HSE06 with spin–orbit coupling": 0.716}, "HSE06_valleys_above_conduction_edge_eV": {"L": [-0.0, -0.0, 0.0, 0.0], "Γ": [0.09], "Δ": [0.24, 0.24, 0.24], "X": [0.44, 0.44, 0.44]}, "r2SCAN_splitting_of_top_two_valence_bands_eV": 0.0, "structure_before_relaxing": {"cell_A": [[3.995, 0.0, 0.0], [0.0, 5.65, 0.0], [0.0, 0.0, 3.995]], "symbols": ["Ge", "Ge", "Ge", "Ge"], "positions_A": [[0.0, 0.0, 0.999], [0.0, 1.412, 2.996], [1.998, 2.825, 2.996], [1.998, 4.238, 0.999]]}, "structure_after_relaxing": {"cell_A": [[3.995, 0.0, 0.0], [0.0, 5.65, 0.0], [0.0, 0.0, 3.995]], "symbols": ["Ge", "Ge", "Ge", "Ge"], "positions_A": [[0.0, 0.0, 0.999], [0.0, 1.412, 2.996], [1.998, 2.825, 2.996], [1.998, 4.238, 0.999]]}}, "second_layer": {"material": "Zn0.125Mg0.875S", "cell": "one special quasirandom structure of 32 atoms", "unstrained_a_by_Vegards_law_A": 5.612, "mean_strain_in_plane_percent": 0.68, "strain_along_growth_axis_percent": -0.46, "mean_tensile_stress_in_plane_GPa": 0.7, "mean_bond_lengths_A": {"Mg–S": 2.448, "Zn–S": 2.366}, "band_gap_eV": {"HSE06": 4.236, "HSE06 with spin–orbit coupling": 4.227}, "HSE06_valleys_above_conduction_edge_eV": {"Γ": [0.0], "X": [0.47, 0.46, 0.48], "Δ": [0.67, 0.67, 0.68], "L": [1.63, 1.65, 1.68, 1.7]}, "splitting_of_top_two_valence_bands_from_its_parents_under_this_strain_eV": 0.05, "small_cells_own_highest_level_above_the_valence_edge_eV": 0.002, "structure_before_relaxing": {"cell_A": [[7.99, 0.0, 0.0], [0.0, 11.3, 0.0], [0.0, 0.0, 7.904]], "symbols": ["Zn", "S", "Mg", "S", "Mg", "S", "Zn", "S", "Mg", "S", "Mg", "S", "Mg", "S", "Mg", "S", "Mg", "S", "Mg", "S", "Mg", "S", "Mg", "S", "Mg", "S", "Mg", "S", "Mg", "S", "Mg", "S"], "positions_A": [[0.0, 0.0, 0.988], [0.0, 1.412, 2.964], [1.998, 2.825, 2.964], [1.998, 4.238, 0.988], [0.0, 0.0, 4.94], [0.0, 1.412, 6.916], [1.998, 2.825, 6.916], [1.998, 4.238, 4.94], [0.0, 5.65, 0.988], [0.0, 7.062, 2.964], [1.998, 8.475, 2.964], [1.998, 9.888, 0.988], [0.0, 5.65, 4.94], [0.0, 7.062, 6.916], [1.998, 8.475, 6.916], [1.998, 9.888, 4.94], [3.995, 0.0, 0.988], [3.995, 1.412, 2.964], [5.993, 2.825, 2.964], [5.993, 4.238, 0.988], [3.995, 0.0, 4.94], [3.995, 1.412, 6.916], [5.993, 2.825, 6.916], [5.993, 4.238, 4.94], [3.995, 5.65, 0.988], [3.995, 7.062, 2.964], [5.993, 8.475, 2.964], [5.993, 9.888, 0.988], [3.995, 5.65, 4.94], [3.995, 7.062, 6.916], [5.993, 8.475, 6.916], [5.993, 9.888, 4.94]]}, "structure_after_relaxing": {"cell_A": [[7.99, 0.0, 0.0], [0.0, 11.3, 0.0], [0.0, 0.0, 7.9]], "symbols": ["Zn", "S", "Mg", "S", "Mg", "S", "Zn", "S", "Mg", "S", "Mg", "S", "Mg", "S", "Mg", "S", "Mg", "S", "Mg", "S", "Mg", "S", "Mg", "S", "Mg", "S", "Mg", "S", "Mg", "S", "Mg", "S"], "positions_A": [[0.027, 0.017, 0.976], [0.002, 1.368, 2.907], [1.994, 2.795, 2.937], [1.994, 4.193, 0.924], [0.018, -0.004, 4.94], [0.055, 1.413, 6.962], [1.973, 2.808, 6.915], [1.989, 4.174, 4.983], [0.002, 5.623, 0.965], [-0.007, 7.044, 2.961], [1.982, 8.466, 2.961], [1.951, 9.948, 1.002], [0.001, 5.622, 4.961], [0.001, 7.08, 6.915], [1.994, 8.5, 6.938], [2.009, 9.891, 4.941], [3.991, 0.027, 0.964], [3.996, 1.414, 2.96], [5.998, 2.794, 2.948], [5.991, 4.237, 0.99], [3.99, 0.019, 4.954], [3.928, 1.477, 6.909], [5.995, 2.797, 6.937], [5.998, 4.211, 4.944], [3.99, 5.626, 0.972], [3.991, 7.059, 2.959], [5.996, 8.497, 2.942], [6.055, 9.977, 0.978], [3.993, 5.622, 4.961], [3.997, 7.089, 6.923], [5.999, 8.499, 6.931], [5.991, 9.913, 4.942]]}}, "superlattice_before_relaxing": {"cell_A": [[7.99, 0.0, 0.0], [0.0, 11.3, 0.0], [0.0, 0.0, 31.78]], "symbols": ["Ge", "Ge", "Ge", "Ge", "Ge", "Ge", "Ge", "Ge", "Ge", "Ge", "Ge", "Ge", "Ge", "Ge", "Ge", "Ge", "Ge", "Ge", "Ge", "Ge", "Ge", "Ge", "Ge", "Ge", "Ge", "Ge", "Ge", "Ge", "Ge", "Ge", "Ge", "Ge", "Ge", "Ge", "Ge", "Ge", "Ge", "Ge", "Ge", "Ge", "Ge", "Ge", "Ge", "Ge", "Ge", "Ge", "Ge", "Ge", "Ge", "Ge", "Ge", "Ge", "Ge", "Ge", "Ge", "Ge", "Ge", "Ge", "Ge", "Ge", "Ge", "Ge", "Ge", "Ge", "Zn", "S", "Mg", "S", "Mg", "S", "Zn", "S", "Mg", "S", "Mg", "S", "Mg", "S", "Mg", "S", "Mg", "S", "Mg", "S", "Mg", "S", "Mg", "S", "Mg", "S", "Mg", "S", "Mg", "S", "Mg", "S", "Zn", "S", "Mg", "S", "Mg", "S", "Zn", "S", "Mg", "S", "Mg", "S", "Mg", "S", "Mg", "S", "Mg", "S", "Mg", "S", "Mg", "S", "Mg", "S", "Mg", "S", "Mg", "S", "Mg", "S", "Mg", "S"], "positions_A": [[7.99, 0.0, 0.999], [7.99, 1.412, 2.996], [1.998, 2.825, 2.996], [1.998, 4.238, 0.999], [7.99, 0.0, 4.994], [7.99, 1.412, 6.992], [1.998, 2.825, 6.992], [1.998, 4.238, 4.994], [7.99, 0.0, 8.989], [7.99, 1.412, 10.987], [1.998, 2.825, 10.987], [1.998, 4.238, 8.989], [7.99, 0.0, 12.984], [7.99, 1.412, 14.982], [1.998, 2.825, 14.982], [1.998, 4.238, 12.984], [7.99, 5.65, 0.999], [7.99, 7.062, 2.996], [1.998, 8.475, 2.996], [1.998, 9.888, 0.999], [7.99, 5.65, 4.994], [7.99, 7.062, 6.992], [1.998, 8.475, 6.992], [1.998, 9.888, 4.994], [7.99, 5.65, 8.989], [7.99, 7.062, 10.987], [1.998, 8.475, 10.987], [1.998, 9.888, 8.989], [7.99, 5.65, 12.984], [7.99, 7.062, 14.982], [1.998, 8.475, 14.982], [1.998, 9.888, 12.984], [3.995, 0.0, 0.999], [3.995, 1.412, 2.996], [5.993, 2.825, 2.996], [5.993, 4.238, 0.999], [3.995, 0.0, 4.994], [3.995, 1.412, 6.992], [5.993, 2.825, 6.992], [5.993, 4.238, 4.994], [3.995, 0.0, 8.989], [3.995, 1.412, 10.987], [5.993, 2.825, 10.987], [5.993, 4.238, 8.989], [3.995, 0.0, 12.984], [3.995, 1.412, 14.982], [5.993, 2.825, 14.982], [5.993, 4.238, 12.984], [3.995, 5.65, 0.999], [3.995, 7.062, 2.996], [5.993, 8.475, 2.996], [5.993, 9.888, 0.999], [3.995, 5.65, 4.994], [3.995, 7.062, 6.992], [5.993, 8.475, 6.992], [5.993, 9.888, 4.994], [3.995, 5.65, 8.989], [3.995, 7.062, 10.987], [5.993, 8.475, 10.987], [5.993, 9.888, 8.989], [3.995, 5.65, 12.984], [3.995, 7.062, 14.982], [5.993, 8.475, 14.982], [5.993, 9.888, 12.984], [0.027, 0.017, 16.956], [0.002, 1.368, 18.887], [1.994, 2.795, 18.917], [1.994, 4.193, 16.904], [0.018, 11.296, 20.921], [0.055, 1.413, 22.943], [1.973, 2.808, 22.895], [1.989, 4.174, 20.964], [0.002, 5.623, 16.946], [7.983, 7.044, 18.942], [1.982, 8.466, 18.941], [1.951, 9.948, 16.982], [0.001, 5.622, 20.942], [0.001, 7.08, 22.896], [1.994, 8.5, 22.918], [2.009, 9.891, 20.921], [3.991, 0.027, 16.945], [3.996, 1.414, 18.941], [5.998, 2.794, 18.928], [5.991, 4.237, 16.971], [3.99, 0.019, 20.935], [3.928, 1.477, 22.89], [5.995, 2.797, 22.917], [5.998, 4.211, 20.924], [3.99, 5.626, 16.953], [3.991, 7.059, 18.94], [5.996, 8.497, 18.922], [6.055, 9.977, 16.958], [3.993, 5.622, 20.941], [3.997, 7.089, 22.903], [5.999, 8.499, 22.911], [5.991, 9.913, 20.922], [0.027, 0.017, 24.856], [0.002, 1.368, 26.787], [1.994, 2.795, 26.817], [1.994, 4.193, 24.804], [0.018, 11.296, 28.821], [0.055, 1.413, 30.843], [1.973, 2.808, 30.795], [1.989, 4.174, 28.864], [0.002, 5.623, 24.846], [7.983, 7.044, 26.842], [1.982, 8.466, 26.841], [1.951, 9.948, 24.882], [0.001, 5.622, 28.842], [0.001, 7.08, 30.796], [1.994, 8.5, 30.818], [2.009, 9.891, 28.821], [3.991, 0.027, 24.845], [3.996, 1.414, 26.841], [5.998, 2.794, 26.828], [5.991, 4.237, 24.871], [3.99, 0.019, 28.835], [3.928, 1.477, 30.79], [5.995, 2.797, 30.817], [5.998, 4.211, 28.824], [3.99, 5.626, 24.853], [3.991, 7.059, 26.84], [5.996, 8.497, 26.822], [6.055, 9.977, 24.858], [3.993, 5.622, 28.841], [3.997, 7.089, 30.803], [5.999, 8.499, 30.811], [5.991, 9.913, 28.822]]}, "superlattice_after_relaxing": {"cell_A": [[7.99, 0.0, 0.0], [0.0, 11.3, 0.0], [0.0, 0.0, 31.78]], "symbols": ["Ge", "Ge", "Ge", "Ge", "Ge", "Ge", "Ge", "Ge", "Ge", "Ge", "Ge", "Ge", "Ge", "Ge", "Ge", "Ge", "Ge", "Ge", "Ge", "Ge", "Ge", "Ge", "Ge", "Ge", "Ge", "Ge", "Ge", "Ge", "Ge", "Ge", "Ge", "Ge", "Ge", "Ge", "Ge", "Ge", "Ge", "Ge", "Ge", "Ge", "Ge", "Ge", "Ge", "Ge", "Ge", "Ge", "Ge", "Ge", "Ge", "Ge", "Ge", "Ge", "Ge", "Ge", "Ge", "Ge", "Ge", "Ge", "Ge", "Ge", "Ge", "Ge", "Ge", "Ge", "Zn", "S", "Mg", "S", "Mg", "S", "Zn", "S", "Mg", "S", "Mg", "S", "Mg", "S", "Mg", "S", "Mg", "S", "Mg", "S", "Mg", "S", "Mg", "S", "Mg", "S", "Mg", "S", "Mg", "S", "Mg", "S", "Zn", "S", "Mg", "S", "Mg", "S", "Zn", "S", "Mg", "S", "Mg", "S", "Mg", "S", "Mg", "S", "Mg", "S", "Mg", "S", "Mg", "S", "Mg", "S", "Mg", "S", "Mg", "S", "Mg", "S", "Mg", "S"], "positions_A": [[7.999, 0.115, 1.089], [7.984, 1.681, 2.983], [1.995, 3.083, 3.02], [1.993, 4.323, 0.921], [7.986, 0.239, 4.972], [7.99, 1.657, 6.973], [1.998, 3.073, 7.003], [1.996, 4.495, 5.01], [7.993, 0.252, 8.98], [7.994, 1.672, 10.974], [2.004, 3.08, 11.012], [1.999, 4.487, 9.003], [7.995, 0.259, 12.962], [7.995, 1.496, 15.063], [2.005, 2.904, 14.894], [1.998, 4.507, 13.018], [7.984, 5.73, 1.099], [7.992, 7.334, 2.969], [1.995, 8.752, 3.006], [1.997, 10.005, 0.918], [7.987, 5.905, 4.97], [7.992, 7.317, 6.972], [1.998, 8.728, 7.012], [1.997, 10.133, 5.016], [7.993, 5.9, 8.967], [7.994, 7.306, 10.965], [2.005, 8.714, 11.008], [2.002, 10.137, 9.011], [7.995, 5.926, 12.975], [7.995, 7.181, 15.062], [1.99, 8.592, 14.883], [2.006, 10.158, 12.993], [3.981, 0.119, 1.097], [3.997, 1.683, 2.987], [5.991, 3.099, 3.019], [5.991, 4.332, 0.919], [3.998, 0.24, 4.972], [3.997, 1.661, 6.969], [5.994, 3.073, 7.011], [5.992, 4.489, 5.02], [3.998, 0.252, 8.97], [3.999, 1.666, 10.962], [5.994, 3.081, 11.011], [5.996, 4.489, 9.006], [3.999, 0.276, 12.962], [4.001, 1.507, 15.064], [5.995, 2.904, 14.885], [6.002, 4.507, 13.014], [3.996, 5.728, 1.095], [3.989, 7.333, 2.967], [5.991, 8.753, 2.977], [5.988, 10.031, 0.889], [3.997, 5.905, 4.971], [3.996, 7.316, 6.977], [5.994, 8.726, 7.008], [5.991, 10.121, 5.003], [3.997, 5.897, 8.972], [3.999, 7.295, 10.978], [5.993, 8.715, 11.007], [5.994, 10.138, 9.008], [4.0, 5.926, 13.006], [3.999, 7.208, 15.09], [6.009, 8.592, 14.888], [5.993, 10.158, 12.996], [0.007, -0.058, 16.917], [0.001, 1.143, 18.966], [1.988, 2.538, 18.966], [2.002, 4.05, 17.0], [0.013, 11.059, 20.964], [0.049, 1.186, 22.956], [1.979, 2.559, 22.905], [1.992, 3.937, 20.984], [0.004, 5.486, 17.017], [7.993, 6.828, 19.043], [1.979, 8.241, 18.914], [1.922, 9.774, 16.959], [0.005, 5.369, 20.987], [-0.004, 6.831, 22.927], [1.981, 8.245, 22.881], [1.997, 9.655, 20.9], [4.001, -0.189, 17.013], [3.996, 1.18, 19.018], [6.003, 2.539, 18.927], [5.994, 4.056, 16.977], [3.979, -0.235, 20.98], [3.935, 1.231, 22.924], [5.995, 2.562, 22.883], [5.991, 3.983, 20.9], [3.996, 5.494, 17.032], [3.993, 6.861, 19.043], [6.012, 8.245, 18.934], [6.077, 9.77, 16.967], [3.984, 5.382, 20.987], [3.994, 6.856, 22.931], [6.004, 8.253, 22.886], [5.99, 9.682, 20.915], [0.015, -0.221, 24.853], [-0.001, 1.126, 26.782], [1.988, 2.539, 26.787], [1.994, 3.958, 24.802], [0.017, 11.07, 28.821], [0.076, 1.302, 30.786], [1.99, 2.775, 30.843], [1.993, 3.954, 28.775], [0.005, 5.383, 24.878], [7.989, 6.819, 26.855], [1.981, 8.241, 26.781], [1.941, 9.709, 24.834], [0.008, 5.36, 28.821], [-0.004, 6.872, 30.78], [1.997, 8.302, 30.749], [1.996, 9.665, 28.741], [3.979, -0.225, 24.877], [3.995, 1.171, 26.865], [6.001, 2.542, 26.771], [5.988, 4.005, 24.835], [3.973, -0.228, 28.86], [3.912, 1.309, 30.808], [5.991, 2.644, 30.742], [5.994, 3.991, 28.717], [3.983, 5.39, 24.872], [3.992, 6.843, 26.84], [6.006, 8.257, 26.78], [6.047, 9.736, 24.827], [3.984, 5.362, 28.8], [3.995, 6.865, 30.77], [5.989, 8.311, 30.733], [5.99, 9.7, 28.74]]}, "run_times": ["r²SCAN+rVV10 relaxation of a strained layer in VASP, 2 runs (4 to 32 atoms): 65 to 3,025 s each on 16 vCPUs (AMD EPYC, Intel Xeon).", "r²SCAN and HSE06 levels of a strained layer in VASP, 2 runs (4 to 32 atoms): 246 to 1,183 s each on 16 vCPUs (AMD EPYC, Intel Xeon).", "r²SCAN levels of a strained layer, without and with spin–orbit coupling, in VASP, 2 runs (4 to 32 atoms): 62 to 563 s each on 16 vCPUs (AMD EPYC, Intel Xeon).", "r²SCAN relaxation of the superlattice in VASP, 2 runs (128 atoms): 4,838 to 5,793 s each on 60 vCPUs (AMD EPYC)."]}